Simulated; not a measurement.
{"film": "amorphous SnO₂", "defect": "one H in an oxygen vacancy", "series": "Single H atoms in oxygen vacancies in amorphous SnO₂, from site to site", "method": "Plane-wave PAW DFT in our DFT code, at the one k-point (¼, ¼, ¼) and at the film's own fixed lattice. r²SCAN found the structures, with the middle of a smooth cutoff at 330 eV in the searches and then at 540 eV. HSE06, DD-PBE0 and HISS are single points at those structures, at 510 eV. DD-PBE0 has 1/ε∞ = 0.259 of exact exchange, by the film's calculated ε∞, and HISS is a double range-separated hybrid. An even number of electrons was relaxed without spin, and then tested for a lower magnetic state in r²SCAN, but in the hybrids only at saddles with a narrow gap. \"HSE06, relaxed\" is no single point, but has each structure converged again in HSE06. At each charge DFT relaxed starting structures about the site, and for a full shell that stayed there a learned potential proposed more. The lowest form at the site was taken, which needn't be the lowest in the cell. Where hops were searched, it then settled, step by step, into any lower minimum that it reaches with its electrons kept, either over less than 0.2 eV or, if that minimum is no hop away, by a way no higher than its lowest hop. Values are for the settled form unless they say otherwise. Only forms with the H on metal were searched, and a hydroxyl beside trapped electrons may lie lower, as one did by 1.1 eV in r²SCAN in a cell of amorphous SnO₂. Further electrons count as the defect's if a metal within 4.2 Å of the H has a good share of them, so their trap may be a new bond beside it. Some starts at −1 moved metals, an O or the H by 1 to 3 Å to make room for one, and how fast such a form arises is unknown. The learned potential followed up only the first round of those starts, and only where that gave a new or lower form. A formation energy has the Fermi level at the conduction edge, counts O from ½O₂ and H from ½H₂ at rest, and has Kumagai and Oba's correction for a charge's images. A level (q/q′) is the Fermi level at which those charges tie. Levels are counted from the same method's conduction edge in the perfect cell, with its atoms at rest, so a negative one is in the gap and a positive one in the band. That edge is at Γ, from a 2×2×2 mesh. Electrons that spread over more than a quarter of the atoms are the band's, and give no value. Atoms' shares and charges, lengths and harmonic wavenumbers are r²SCAN's. A free energy adds the ideal gas and three modes for each atom that comes or goes, and no other change in the film's vibrations or edges. To see whether the glass itself had relaxed, each full shell's form was undone, with any missing O put back in the best of up to 25 holes. A form one hop away wasn't, and may include such a gain. It's the end of one of the lowest few hops, and others may end lower. A metal counts as bonded to O and to H within 2.6 and 2.35 Å for Sn. A bond to O is broken or made if it passes that by 0.15 Å on both sides. Coordinates are in Å from the O, the vacant site, the H or the middle of two H.", "film's_making": "The film is modelled by 6 cubic and periodic cells of 156 atoms, with no surface and no hydrogen of their own. They're fully oxidised (Sn at +4), so no cation dopes them, and they have no carriers. A learned potential cooled each from a melt, at 30 K/ps from 1,900 to 700 K, at no pressure. r²SCAN relaxed the cells to zero pressure, though a cube keeps a shear stress, mostly of 1 to 2 GPa, and aged them: it put a vacancy (neutral, and +2) or a proton at each O, or a hydride beside each metal atom, relaxed, undid that and relaxed again, and kept forms that were over 0.04 eV lower with no O–O or metal–metal bond. A wider search can still find lower ones. A sputtered or ALD film isn't made so, and its structure may differ.", "known_errors": "A random sample of defects was repeated, across some tens of amorphous oxides of In or Sn with various other cations. At the same structures, 34 r²SCAN levels differed in VASP by 0.03 eV, and 70 formation energies by 0.05 (root mean squares; 2 and 4% of the gap). From each method's conduction edge, 136 levels lay on average 0.53 eV higher in r²SCAN than in the RPA with G₀W₀'s edge, and 0.38 higher in HSE06 (20 and 14% of G₀W₀'s gap). DD-PBE0's and HISS's differed from the RPA's by 2 and 4% of it (root mean squares), though their gaps are 19 and 23% wider. None of those was a one-electron level, or that of a hydroxyl's own search. The following tests are of the same methods in amorphous In–Ga–Zn oxides, and not in this film. At 34 sites r²SCAN's search was repeated with twice the effort and another seed. Of their 60 forms, 49 kept their energy within 0.05 eV. Seven came out lower, by up to 0.4 eV (about 30% of r²SCAN's gap), and four higher, by up to 0.75. Forms in five compositions were relaxed again in cells eight times as large, in r²SCAN at the lower cutoff and with no new search. Some bare vacancies then gave their electrons to the band, and fell by 0.4 to 1.5 eV (30% of r²SCAN's gap or more), so the small cell can hold forms that a film wouldn't. They were all three neutral ones whose filled level lay within 0.3 eV of the conduction edge, three of 13 from there to 0.7, and seven of nine at +1 within 0.6, but none of 13 deeper forms. With electrons kept at the defect, 39 levels moved by 0.05 eV (root mean square; 4% of that gap), and 81 formation energies by 0.06, but 20 others, in which more than five atoms move over 0.5 Å, by 0.18 (15%). Those tests were made before starts that rearrange the film were added at −1. With about twice the starts, that form's energy then stayed within 0.05 eV at 11 of 16 sites, fell at two, by up to 0.7 eV (about half of r²SCAN's gap), and rose at three, by up to 0.5. In cells eight times as large, 20 forms with two electrons trapped beside one H were relaxed again too. Five of the nine whose filled level lay over r²SCAN's conduction edge or within 0.3 eV of it gave them to the band, but none of 11 deeper ones. With their electrons kept, their levels moved by 0.05 eV (root mean square; 3% of r²SCAN's gap).", "lab_check": "Nothing that this method gives for defects in this film has been checked against measurements. Against six measured amorphous oxides with Sn or Mg, HSE06's gaps were on average 31% too narrow, and HISS's and DD-PBE0's 12 and 15% off (root mean squares). What follows is of the same method in oxides of In, Ga and Zn alone. We found no measured thermodynamic level or formation energy of this defect in an amorphous film, so those and their trends with composition are unchecked. In crystalline ZnO, r²SCAN makes H on an O site a shallow donor, as is observed. Five of hydrogen's harmonic wavenumbers in crystalline ZnO and In₂O₃ were 5.3% from measured ones in r²SCAN (root mean square, with the stretches' anharmonicity taken out), which just misses our bar of 5%. This defect's two were 8% low and 5% high. HSE06's gap of amorphous InGaZnO₄ is 21% under measured ones, and DD-PBE0's and HISS's are 8 to 9% over.", "cell": {"atoms": "Sn52 O104", "side_Å": 12.62, "film's_density_g/cm³": 6.41}, "site": "cell 4, site 154 (Sn2), an O that was chosen at random, apart from its cell's others", "that_O_in_the_perfect_film": {"its_metals_(and_how_many_O_each_has)": "Sn at 1.92 Å (5 O), Sn at 1.97 Å (5 O)", "Bader_charge_e": -1.24, "electron's_potential_energy_over_the_mean_at_O_eV": 0.44, "atoms_within_3.5_Å_xyz": "O 0.00 0.00 0.00; Sn 0.65 0.57 1.72; Sn -0.42 -1.63 -1.02; O -1.42 -0.38 -2.27; O 1.14 -2.55 -0.08; O 0.41 2.59 1.09; O -0.45 2.52 -1.66; O -2.63 0.22 1.58; O 1.87 -0.98 2.24; O -2.43 2.01 -0.40; O -0.65 0.49 3.30; O -1.97 -2.76 -0.43"}, "cell's_gap_eV": {"r²SCAN": 1.07, "HSE06": 2.07, "DD-PBE0": 2.85, "HISS": 3.06, "HSE06, relaxed": 2.15}, "calculated_static_permittivity_in_the_correction": 13.4, "charges": [{"charge": "+1", "starting_structures": "23", "hydrogen_is": "H on metal", "hydrogen": [{"nearest_O_Å": 2.652, "its_metals": "Sn at 1.69 Å (4 O)", "Bader_charge_e": -0.26}], "from_the_chosen_site_Å": 0.3, "film's_change": {"furthest_move": "Sn by 0.78 Å", "move_over_0.5_Å": "1 Sn and 2 O", "bonds_broken": "2 Sn–O", "bonds_made": "2 Sn–O"}, "atoms_within_3.5_Å_xyz": "H 0.00 0.00 0.00; Sn 0.61 0.64 1.43; O 1.07 -2.36 -0.56; O -1.32 -0.50 -2.40; O 0.43 2.67 0.80; O 1.93 -0.91 1.85; Sn -0.55 -2.26 -1.75; O -2.60 0.23 1.32; O -0.37 2.45 -1.87; O -0.60 0.52 3.05; O -2.42 1.99 -0.69; O -0.63 -2.79 2.00", "H's_wavenumbers_cm⁻¹": [1980, 651, 447], "formation_energy_eV": {"r²SCAN": 1.9, "HSE06": 1.81, "DD-PBE0": 2.16, "HISS": 2.44, "HSE06, relaxed": 1.87}, "of_which_the_images'_correction_in_r²SCAN_eV": 0.07, "a_lower_form_one_hop_away": {"hop": "from H on metal to a hydroxyl", "barrier_in_r²SCAN_eV": 0.54, "formation_energy_eV": {"r²SCAN": 1.35, "HSE06": 1.25, "DD-PBE0": 1.6, "HISS": 2.0}}, "to_add_for_a_free_energy_eV": {"for its O, against 0.2 bar of O₂": {"100 °C": -0.37}, "for its H, against 0.05 bar of H₂": {"100 °C": 0.3}, "note": "Those two gases can't be in equilibrium together. In H₂, water sets a far lower potential for O, which wasn't calculated."}}, {"charge": "0", "starting_structures": "10, of which 8 gave electrons to the conduction band", "hydrogen_is": "H on metal", "hydrogen": [{"nearest_O_Å": 2.671, "its_metals": "Sn at 1.81 Å (4 O), Sn at 1.85 Å (3 O)", "Bader_charge_e": -0.32}], "trapped_electrons": {"of_the_highest_filled_level": "Sn with 3 O has 15% (and gains 0.46 e), Sn with 4 O has 12% (and gains 0.37 e)", "closest_of_those_metals": "Sn–Sn at 3.55 Å, against 3.67 in the perfect film"}, "from_the_chosen_site_Å": 0.49, "film's_change": {"furthest_move": "O by 0.68 Å", "move_over_0.5_Å": "2 O and 1 Sn", "bonds_broken": "2 Sn–O", "bonds_made": "1 Sn–O"}, "trapped_electrons'_Kohn–Sham_level_eV": {"r²SCAN": 0.2, "HSE06": -0.16, "DD-PBE0": -0.85, "HISS": -0.59, "HSE06, relaxed": -0.35}, "formation_energy_eV": {"r²SCAN": 3.49, "HSE06": 3.37, "DD-PBE0": 3.4, "HISS": 3.72, "HSE06, relaxed": 3.35}}, {"charge": "−1", "starting_structures": "68, of which 36 gave electrons to the conduction band, 2 trapped their charge elsewhere in the film and 3 went to another place or bonding", "hydrogen_is": "H on metal", "hydrogen": [{"nearest_O_Å": 2.535, "its_metals": "Sn at 1.71 Å (4 O)", "Bader_charge_e": -0.29}], "trapped_electrons": {"of_the_highest_filled_level": "Sn with 3 O has 24% (and gains 0.93 e), Sn with 4 O has 6% (and gains 0.49 e)", "closest_of_those_metals": "Sn–Sn at 2.95 Å, against 3.67 in the perfect film"}, "from_the_chosen_site_Å": 1.8, "film's_change": {"furthest_move": "Sn by 1.16 Å", "move_over_0.5_Å": "2 Sn and 2 O", "bonds_broken": "2 Sn–O", "bonds_made": "1 Sn–O"}, "atoms_within_3.5_Å_xyz": "H 0.00 0.00 0.00; Sn -0.93 0.04 1.44; O 1.61 1.85 0.65; O 0.91 0.73 -2.31; O -1.33 2.13 0.96; O 0.17 -1.56 2.22; O -0.74 -2.90 -0.21; O 2.68 -1.19 0.76; Sn -2.62 -1.71 -0.23; O -0.06 1.18 2.90; Sn 1.83 2.21 -1.34; O 1.67 -1.99 -2.03; O -2.14 1.91 -1.78", "H's_wavenumbers_cm⁻¹": [1864, 722, 616], "trapped_electrons'_Kohn–Sham_level_eV": {"r²SCAN": -0.44, "HSE06": -1.0, "DD-PBE0": -1.73, "HISS": -1.58, "HSE06, relaxed": -1.1}, "formation_energy_eV": {"r²SCAN": 3.45, "HSE06": 3.15, "DD-PBE0": 2.82, "HISS": 3.13, "HSE06, relaxed": 3.08}, "of_which_the_images'_correction_in_r²SCAN_eV": 0.09, "to_add_for_a_free_energy_eV": {"for its O, against 0.2 bar of O₂": {"100 °C": -0.37}, "for its H, against 0.05 bar of H₂": {"100 °C": 0.31}, "note": "Those two gases can't be in equilibrium together. In H₂, water sets a far lower potential for O, which wasn't calculated."}}], "level_(+1/−1)_from_the_conduction_edge_eV": {"r²SCAN": 0.78, "HSE06": 0.67, "DD-PBE0": 0.33, "HISS": 0.35, "HSE06, relaxed": 0.6}, "that_level_with_the_lower_forms_one_hop_away_eV": {"r²SCAN": 1.05, "HSE06": 0.95, "DD-PBE0": 0.61, "HISS": 0.56}, "stable_charge_at_the_conduction_edge,_before_any_hop": {"r²SCAN": "+1", "HSE06": "+1", "DD-PBE0": "+1", "HISS": "+1", "HSE06, relaxed": "+1"}, "those_methods_agree_on_it": true, "notes": ["At charge 0, in r²SCAN, HSE06, HISS and relaxed HSE06, the highest filled level lies over the conduction edge or within 0.6 eV of it, so in a larger cell the band may take its electrons.", "At charge 0, the program warns of unconfirmed_state in HSE06, DD-PBE0, HISS and relaxed HSE06."], "note_on_the_runs": "A run of rough relaxations has up to four, with the time of all and the steps of the longest.", "run_times": ["rough r²SCAN relaxations of a search, in our DFT code, 46 runs (156 atoms): 75 to 3,218 s each on 4 vCPUs (AMD EPYC, AMD EPYC 9755, Intel Xeon).", "relaxations with a learned potential, and not DFT, 2 runs (156 atoms): 7 to 11 s each on one shared H100.", "r²SCAN relaxation and single point, in our DFT code, 5 runs (156 atoms): 173 to 545 s each on 8 vCPUs (AMD EPYC, Intel Xeon).", "single points in HSE06, DD-PBE0, HISS, with the search for lower states, in our DFT code, 4 runs (156 atoms): 34 to 162 s each on one H100.", "HSE06 relaxation and single point, in our DFT code, 4 runs (156 atoms): 19 to 75 s each on one H100.", "r²SCAN force constants by finite differences, in our DFT code, 3 runs (156 atoms): 168 to 217 s each on 8 vCPUs (AMD EPYC).", "the molecule O₂ in each method, in our DFT code (2 atoms): 82 s on one H200.", "the molecule H₂ in each method, in our DFT code (2 atoms): 61 s on one H200.", "single points in r²SCAN, HSE06, DD-PBE0, HISS, with the search for lower states, in our DFT code (156 atoms): 102 s on one H100.", "single points in HSE06, with the search for lower states, in our DFT code (156 atoms): 34 s on one H100."]}